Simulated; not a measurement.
{"formula": "CeCo2Ge2", "space_group": "I4/mmm", "property": "orbital make-up of the electronic states", "method": {"name": "r²SCAN, with Löwdin's projections of the states", "program": "our DFT code", "known_error": "In our tests on 61 crystals, our DFT code and VASP agreed within 0.05 eV on a centre and 1 point on a share nine times in ten, but another choice of orbitals often changes a share by 10 to 60% of itself, and typically moves a centre by 0.1 eV, or by 0.3 for an early metal's d and 0.7 for a metal's p."}, "notes": ["Our DFT code projects the states on free atoms' orbitals, made orthogonal by Löwdin's method, and our own script averages over energy, so counts and shares are approximate.", "A shell's centre is the mean energy of the middle 80% of its filled states, over all its element's atoms, and its marks are the means around their 10% and 90% points. Its count includes its share of the bonds, so a formally empty shell has one too.", "Energies are from the Fermi level, and states are counted down to −12 eV, or −17 for Ce 5d, Ge 4s and Ge 4p. A shell may have gaps between its marks, so its centre is a mean and needn't be a level. Weight in a distant band can pull a mark far out, and the centre too.", "Densities of states are of both spins, and are converged to about 5%, except beside narrow peaks and in dips. Those at the Fermi level are averaged over about 0.1 eV, so beside a steep edge they take in its tail.", "The rest of the states lies in shells that aren't named, such as most elements' outer s, or in no orbital, as between the atoms. Most metals' empty p shells aren't projected on, so their neighbours' counts and shares take in part of that weight.", "The d shell of Ce is wide enough to take in part of the neighbours' states, so its weight in the filled states and at the Fermi level can be too high.", "These states are calculated without spin–orbit coupling, which would split Ce 4f.", "The remaining notes are on the crystal's structure and ground state.", "r²SCAN leaves the 4f electron of trivalent Ce at the Fermi level, which can make an insulator a metal. A partly filled 4f shell has several states in r²SCAN, and a calculation can end in one that is up to 0.1 eV per atom above the lowest.", "r²SCAN can give a metal moments that are too large, or that the real one lacks, and can choose the wrong order."], "caution": "The crystal's structure or ground state is in some doubt; see the notes after the results.", "values": {"filled_shells": {"Ce 5d": {"electrons_per_atom": 2.4, "centre_eV": -2.58, "lower_mark_eV": -8.1, "upper_mark_eV": -0.3}, "Ce 4f": {"electrons_per_atom": 1.1, "centre_eV": -0.52, "lower_mark_eV": -2.2, "upper_mark_eV": -0.1}, "Co 3d": {"electrons_per_atom": 7.9, "centre_eV": -1.78, "lower_mark_eV": -3.5, "upper_mark_eV": -0.6}, "Ge 4s": {"electrons_per_atom": 1.4, "centre_eV": -9.08, "lower_mark_eV": -10.4, "upper_mark_eV": -5.3}, "Ge 4p": {"electrons_per_atom": 3.0, "centre_eV": -3.19, "lower_mark_eV": -5.6, "upper_mark_eV": -1.0}}, "states_at_the_fermi_level_per_eV_per_atom": 0.78, "mean_states_per_eV_per_atom_in_ranges_from_the_fermi_level": {"−1.5 to 0 eV": 1.28, "−0.3 to 0 eV": 0.91, "0 to 0.3 eV": 0.66, "0 to 1.5 eV": 1.94}, "shares_at_the_fermi_level_percent": {"Co 3d": 34, "Ce 4f": 32, "Ce 5d": 14, "Ge 4p": 12, "Ge 4s": 2, "the rest": 6}, "states_at_the_fermi_level_per_eV_per_atom_of_its_element": {"Ce 5d": 0.56, "Ce 4f": 1.26, "Co 3d": 0.66, "Ge 4s": 0.034, "Ge 4p": 0.24}}, "structure": {"cell": {"a": 4.144, "c": 9.631}, "sites": [["Ce", "2a", 0, 0, 0], ["Co", "4d", 0, 0.5, 0.25], ["Ge", "4e", 0, 0, 0.364]], "relaxed_in": "r²SCAN", "starting_structure": "a calculated one from the Materials Project"}, "ground_state": {"method": "r²SCAN", "program": "our DFT code", "energy_above_hull_meV_per_atom": 0, "magnetic_order": "ferrimagnetic"}, "notes_on_the_results": {"notes": ["Within 1.5 eV of the Fermi level the density of states, per eV and atom and averaged over about 0.1 eV, is highest (4.32) at +1.35 eV. Within 1.5 eV of the Fermi level it is lowest (0.55) at +0.25 eV.", "The remaining notes are on the crystal's structure and ground state.", "Learned potentials relaxed some other structures of this formula and put them higher, and DFT didn't calculate them, so one may still be lower."]}, "run_times": {"this_property": ["Our DFT code, r²SCAN single point with density of states (5 atoms, 9×9×9 k-mesh, 17×17×17 k-mesh for the density of states, spin-polarised): 38 s on 16 vCPUs (AMD EPYC)."]}}